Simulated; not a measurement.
{"formula": "CaTeSe2", "space_group": "P4/mmm", "property": "orbital make-up of the electronic states", "method": {"name": "r²SCAN+rVV10, with Löwdin's projections of the states", "program": "our DFT code", "known_error": "In our tests on 61 crystals, our DFT code and VASP agreed within 0.05 eV on a centre and 1 point on a share nine times in ten, but another choice of orbitals often changes a share by 10 to 60% of itself, and typically moves a centre by 0.1 eV, or by 0.3 for an early metal's d and 0.7 for a metal's p."}, "notes": ["Our DFT code projects the states on free atoms' orbitals, made orthogonal by Löwdin's method, and our own script averages over energy, so counts and shares are approximate.", "A shell's centre is the mean energy of the middle 80% of its filled states, over all its element's atoms, and its marks are the means around their 10% and 90% points. Its count includes its share of the bonds, so a formally empty shell has one too.", "Energies are from the Fermi level, and states are counted down to −17 eV. A shell may have gaps between its marks, so its centre is a mean and needn't be a level. Weight in a distant band can pull a mark far out, and the centre too.", "Densities of states are of both spins, and are converged to about 5%, except beside narrow peaks and in dips. Those at the Fermi level are averaged over about 0.1 eV, so beside a steep edge they take in its tail.", "The rest of the states lies in shells that aren't named, such as most elements' outer s, or in no orbital, as between the atoms. Most metals' empty p shells aren't projected on, so their neighbours' counts and shares take in part of that weight.", "The empty d shell of Ca is projected on for the shares, and not for the counts.", "The d shell of Ca is wide enough to take in part of the neighbours' states, so its weight at the Fermi level can be too high.", "These states are calculated without spin–orbit coupling, which would split Se 4p and Te 5p."], "structure": {"cell": {"a": 4.212, "c": 6.015}, "sites": [["Ca", "1a", 0, 0, 0], ["Te", "1d", 0.5, 0.5, 0.5], ["Se", "1b", 0, 0, 0.5], ["Se", "1c", 0.5, 0.5, 0]], "relaxed_in": "r²SCAN+rVV10", "starting_structure": "a calculated one from the Alexandria database"}, "values": {"filled_shells": {"Te 5s": {"electrons_per_atom": 1.9, "centre_eV": -11.6, "lower_mark_eV": -14.3, "upper_mark_eV": -6.7}, "Te 5p": {"electrons_per_atom": 3.8, "centre_eV": -3.53, "lower_mark_eV": null, "upper_mark_eV": -0.6}, "Se 4p": {"electrons_per_atom": 4.8, "centre_eV": -3.51, "lower_mark_eV": -5.5, "upper_mark_eV": -2.1}}, "states_at_the_fermi_level_per_eV_per_atom": 0.27, "mean_states_per_eV_per_atom_in_ranges_from_the_fermi_level": {"−1.5 to 0 eV": 0.31, "−0.3 to 0 eV": 0.27, "0 to 0.3 eV": 0.26, "0 to 1.5 eV": 0.29}, "shares_at_the_fermi_level_percent": {"Te 5p": 54, "Se 4p": 37, "Te 5s": 2, "Ca 3d": 1, "the rest": 5}, "states_at_the_fermi_level_per_eV_per_atom_of_its_element": {"Ca 3d": 0.015, "Te 5s": 0.027, "Te 5p": 0.58, "Se 4p": 0.2}}, "ground_state": {"method": "r²SCAN+rVV10", "program": "our DFT code", "energy_above_hull_meV_per_atom": 99, "magnetic_order": "none"}, "repeats": [{"of": "the analysis of the shells", "report": ["Where the record gives no value, any figure that this repeat has for it isn't a value either.", "Our own script projected VASP's r²SCAN+rVV10 states of our DFT code's structure on free atoms' orbitals, made orthogonal by Löwdin's method, so counts and shares are approximate.", "Filled states per atom, of the shells that this analysis covers, with their centre, and in brackets their mean energies around the 10% and the 90% mark: Te 5s, 1.9 electrons at −11.61 eV (−14.31 to −6.76); Te 5p, 3.8 electrons at −3.52 eV (−7.39 to −0.61); Se 4p, 4.8 electrons at −3.51 eV (−5.46 to −2.06).", "Energies are from the Fermi level, and states are counted down to −17 eV. A shell may have gaps between its marks, and a little weight in a distant band can pull either one far out."]}, {"of": "the analysis of the Fermi level", "report": ["Where the record gives no value, any figure that this repeat has for it isn't a value either.", "Our own script projected VASP's r²SCAN+rVV10 states of our DFT code's structure on free atoms' orbitals, made orthogonal by Löwdin's method, so counts and shares are approximate.", "States at the Fermi level, per eV and per atom of each element: Ca 3d 0.013, Te 5s 0.024, Te 5p 0.539 and Se 4p 0.185. So the states there are 1% Ca 3d, 2% Te 5s, 54% Te 5p, 37% Se 4p and 5% in other orbitals.", "All the states, of both spins, per eV and atom: 0.250 at the Fermi level. Below it they average 0.268 over 0.3 eV and 0.310 over 1.5 eV, and above it 0.261 and 0.289.", "Within 1.5 eV of the Fermi level, and averaged over about 0.1 eV, that density is highest (0.41) at the upper end of that range. It is lowest (0.23) at the lower end of that range."]}], "notes_on_the_results": {"notes": ["Part of Te 5p lies far down, among the s bands, which pull its lower mark down to −7.4 eV, so that isn't given as a value.", "Within 1.5 eV of the Fermi level the density of states, per eV and atom and averaged over about 0.1 eV, is highest (0.41) at the upper end of that range. Within 1.5 eV of the Fermi level it is lowest (0.23) at the lower end of that range."]}, "run_times": {"this_property": ["Our DFT code, r²SCAN+rVV10 single point with density of states, 2 runs (4 atoms, 486 k-points, 2,816-point k-mesh for the density of states): 26 to 40 s each on 4 vCPUs (Intel Xeon).", "Of these, the runs added for the analysis of the shells (methods run: r²SCAN+rVV10) used 1.7 vCPU-minutes.", "Of these, the runs added for the analysis of the Fermi level (methods run: r²SCAN+rVV10) used 2.7 vCPU-minutes.", "A calculation may also rest on runs that weren't added for it."]}}